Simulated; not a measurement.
{"formula": "Ba3WO6", "space_group": "Fm-3m", "property": "Bader charges", "method": {"name": "r²SCAN, with Bader's analysis of the density", "program": "our DFT code", "known_error": "In our tests on over 100 crystals, our DFT code's and VASP's mean charges of an element differed by 0.01 e in the median, and by about 0.3 e at most, in perchlorates, where our DFT code's match a calculation with all the electrons."}, "notes": ["Sites are numbered by element in the order of the structure's list, and are given only where an element's atoms differ by 0.05 e or more.", "A Bader charge is not an oxidation state: in a salt it's usually smaller, and in an alloy it also counts how the atoms share the space.", "Our own script averages the atoms' charges, and gives any maximum of the density on a bond between two like atoms of a non-metal or metalloid to those atoms.", "The values leave out spin–orbit coupling.", "The remaining notes are on the crystal's structure and ground state.", "A real form can lie above another if it is made at high pressure or temperature. DFT can also misrank two forms, as r²SCAN puts rutile above anatase, and hcp Co above bcc.", "In a wide-gap oxide of Ti, V, Nb, Ta, Mo or W, the gap in r²SCAN is typically 0 to 15% below the measured edge of absorption, by our tests."], "structure": {"cell": {"a": 8.853}, "sites": [["Ba", "4a", 0, 0, 0], ["Ba", "8c", 0.25, 0.25, 0.25], ["W", "4b", 0.5, 0.5, 0.5], ["O", "24e", 0.2831, 0, 0]], "relaxed_in": "r²SCAN", "starting_structure": "a calculated one from the Materials Project"}, "values": {"mean_charges_e": {"Ba": 1.6, "W": 3.17, "O": -1.33}, "charges_of_unlike_sites_e": {"Ba1": 1.52, "Ba2": 1.63}, "mean_basin_volumes_Å3": {"Ba": 24.4, "W": 8.4, "O": 15.3}}, "ground_state": {"method": "r²SCAN", "program": "our DFT code", "energy_above_hull_meV_per_atom": 106, "magnetic_order": "none"}, "notes_on_the_results": {"notes": ["The remaining notes are on the crystal's structure and ground state.", "The crystal lies 106 meV per atom above another structure of this formula, one built by analogy with a form of Sr₃WO₆, in space group P1."]}, "run_times": {"this_property": ["Our DFT code, r²SCAN single point with Bader charges (10 atoms, 6×6×6 k-mesh): 9 s on 4 vCPUs (AMD EPYC)."]}}